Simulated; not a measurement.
{"formula": "Cs2AgBiBr6", "space_group": "Fm-3m", "property": "the optical frequencies, with the atoms that move in each", "method": {"name": "lattice dynamics at Γ, starting from the crystal as relaxed in r²SCANh", "program": "our DFT code", "run_in": "r²SCANh", "as_run": ["Our DFT code calculated the vibrations at Γ by perturbation theory in r²SCANh, for the relaxed crystal. The force constants come from a coarser k-mesh than usual, and are corrected by the change that r²SCAN shows between the two."], "in_general": "The harmonic frequencies at the zone centre of the primitive cell are calculated in the ground state's own method and magnetic order, for a metal or an insulator. They leave out the longitudinal shift, anharmonicity and the rest of the zone, so they can't show that a crystal is stable. Against 15 or more crystals' measurements, r²SCAN's and HSE06's highest frequency was typically 2 or 3% off, more if soft. Our DFT code gives the force constants, or VASP the forces on displaced atoms, from which our own scripts take them. The scripts impose the crystal's symmetry and the acoustic sum rule, and find the modes."}, "notes": ["Our DFT code calculated the vibrations at Γ by perturbation theory in r²SCANh, for the relaxed crystal. The force constants come from a coarser k-mesh than usual, and are corrected by the change that r²SCAN shows between the two."], "caution": "Some of these results are doubtful; see the notes after them.", "structure": {"cell": {"a": 11.336}, "sites": [["Cs", "8c", 0.25, 0.25, 0.25], ["Ag", "4a", 0, 0, 0], ["Bi", "4b", 0.5, 0.5, 0.5], ["Br", "24e", 0.2487, 0, 0]], "relaxed_in": "r²SCANh", "starting_structure": "a calculated one from the Materials Project"}, "values": {"lowest_optical_vibration_at_Γ_in_cm⁻¹": -13, "highest_vibration_at_Γ_without_the_longitudinal_shift_in_cm⁻¹": 177}, "notes_on_the_results": {"notes": ["Optical vibrations at Γ in cm⁻¹, each with the element that has the largest share of its kinetic energy: 13i (×3, 100% Br), 35 (×3, 100% Cs), 35 (×3, 74% Cs), 44 (×3, 100% Br), 54 (×3, 61% Br), 69 (×3, 100% Br), 95 (×3, 53% Ag), 135 (×2, 100% Br), 137 (×3, 67% Br), 177 (100% Br). In a polar crystal these are the transverse frequencies.", "The lowest frequency is too near zero to tell whether the crystal would distort, since for such a vibration a real one under 20 cm⁻¹ can't be told from an imaginary one.", "With an imaginary vibration, no element's frequency in step with its copies is given, nor the root mean square of all."], "on_the_method": {"caveats": ["The lowest frequency is too near zero to tell whether the crystal would distort, since for such a vibration a real one under 20 cm⁻¹ can't be told from an imaginary one."]}}, "run_times": {"this_calculation": ["Our DFT code, r²SCANh DFPT Γ-point phonons with their ground state (10 atoms, 3×3×3 k-mesh): 6.0 min on 32 vCPUs (Intel Xeon).", "Our DFT code, r²SCAN DFPT Γ-point phonons with their ground state, 2 runs (10 atoms): 1.9 min (3×3×3 k-mesh) and 3.2 min (4×4×4 k-mesh) on 16 vCPUs (Intel Xeon).", "Together these used 4.5 vCPU-hours."]}}